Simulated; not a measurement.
{"formula": "VPt8", "space_group": "I4/mmm", "property": "pair of antisites", "of": {"defect": "Pt and V on each other's sites", "charge": 0}, "method": {"name": "r²SCAN supercell, relaxed in a fixed cell", "program": "dft", "known_error": "It wasn't checked against measurement; in seven tests a larger cell changed it by up to 0.34 eV, and may change it by more where the two atoms aren't neighbours or leave their sites."}, "notes": ["An element's sites are numbered in the order in which the structure lists them.", "The values leave out spin–orbit coupling."], "caution": "The crystal's structure or ground state is in some doubt; see the notes after the results.", "structure": {"cell": {"a": 8.335, "c": 3.881}, "sites": [["V", "2a", 0, 0, 0], ["Pt", "8h", 0.3393, 0.3393, 0], ["Pt", "8i", 0.3283, 0, 0]], "relaxed_in": "r²SCAN", "starting_structure": "a calculated one from the Materials Project"}, "values": {"energy_to_exchange_two_nearby_atoms_eV": null}, "ground_state": {"method": "r²SCAN", "program": "dft", "energy_above_hull_meV_per_atom": 0, "magnetic_order": "ferromagnetic", "kind_of_order_is_decided_in_this_method": false}, "notes_on_the_results": {"notes": ["Its energy isn't settled. It changes the moments of atoms over 5.4 Å away by up to 1.4 μB, so the supercell has left the crystal's magnetic state. In a supercell of 72 atoms that repeats every 11.4 Å, the calculation gave 0.84 eV for the exchange of Pt1–V (2.71 Å). The cell's net moment changed by +0.56 μB. A lone swap's energy in this crystal may be very different, so nothing here counts as a value. A learned potential (PET-OMat) gave DFT its first guess.", "The remaining notes are on the crystal's structure and ground state.", "The magnetic order is undecided, since the lowest states are too close to rank with confidence. DFT often gives a metal weak moments that the real one lacks, so this one's may not be real."]}, "run_times": {"this_property": ["The learned potential PET-OMat, relaxations of a supercell with an antisite pair (72 atoms, 2 defect positions): 31 s on 16 vCPUs (AMD EPYC).", "r²SCAN relaxation in a fixed cell, with its SCF unconverged, 3 runs (72 atoms, 16 k-points, spin-polarised): from 32 min to 79 min (3 steps) on 16 vCPUs (AMD EPYC), summing to 2.6 h.", "r²SCAN relaxation in a fixed cell, 3 runs (72 atoms, 16 k-points, spin-polarised): from 2.1 h (4 steps) to 4.4 h (7 steps) on 32 vCPUs (Intel Xeon), summing to 9.3 h.", "r²SCAN relaxation in a fixed cell, 2 runs (72 atoms, 16 k-points, spin-polarised): 79 min (5 steps) and 82 min (4 steps) on 16 vCPUs (AMD EPYC).", "r²SCAN single point, 8 runs (spin-polarised): from 2.2 min (9 atoms, 1,000 k-points) to 11 min (72 atoms, 5×5×5 k-mesh) on 16 vCPUs (AMD EPYC), summing to 31 min.", "r²SCAN single point (9 atoms, 128 k-points, spin-polarised): 51 s on 4 vCPUs (AMD EPYC).", "r²SCAN single point (72 atoms, 5×5×5 k-mesh, spin-polarised): 17 min on 32 vCPUs (AMD EPYC).", "Together these used 399 vCPU-hours.", "Its runs, timed or not, include those on the perfect crystal."]}}